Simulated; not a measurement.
{"formula": "Mg4ZnSe5", "space_group": "R3m", "property": "self-trapping of a carrier as a small polaron", "of": {"carrier": "hole"}, "method": {"name": "r²SCAN+rVV10 supercell at one k-point, searched from several distortions in PBEsol, with the carrier's self-interaction avoided by taking its energy from an orbital of the distorted, neutral cell and its forces from a run with a twentieth of it, and corrected for the cell's size", "program": "VASP 6.6.1, with our DFT code for the permittivities, and pydefect 0.10.1 for the correction", "known_error": "In 34 cases in oxides and halides, of which only three were free holes, it agreed with measurement on whether a carrier traps itself."}, "notes": ["Only a few of the crystal's bonds and sites were distorted, so a trap elsewhere isn't ruled out.", "The remaining notes are on the crystal's structure and ground state.", "The gap in r²SCAN+rVV10 is typically 20 to 30% too narrow, by our tests."], "caution": "Some of these results are doubtful; see the notes after them.", "structure": {"cell": {"a": 4.146, "c": 50.966}, "sites": [["Mg", "3a", 0, 0, 0], ["Mg", "3a", 0, 0, 0.1979], ["Mg", "3a", 0, 0, 0.4011], ["Mg", "3a", 0, 0, 0.5989], ["Zn", "3a", 0, 0, 0.7994], ["Se", "3a", 0, 0, 0.1475], ["Se", "3a", 0, 0, 0.3508], ["Se", "3a", 0, 0, 0.5486], ["Se", "3a", 0, 0, 0.7514], ["Se", "3a", 0, 0, 0.9497]], "relaxed_in": "r²SCAN+rVV10", "starting_structure": "a calculated one from the Alexandria database"}, "values": {"trapping_energy_eV": 0.0}, "ground_state": {"method": "r²SCAN+rVV10", "program": "our DFT code", "energy_above_hull_meV_per_atom": 30, "magnetic_order": "none"}, "notes_on_the_results": {"notes": ["The supercell has 70 atoms, and its images lie 11.0 Å apart. In that cell, at one mean-value k-point, away from Γ, VASP relaxed five starting distortions with PBEsol, and then with r²SCAN+rVV10 the four lowest that stayed localised. In r²SCAN+rVV10, at that k-point, the undistorted cell's highest filled orbital is 84% on Se and 15% on Zn, counting only what lies within spheres about the atoms.", "No self-trapped hole was found. Held on a single Se (one with 3 Mg and 1 Zn neighbours), it costs 0.06 eV more than a free hole at the valence-band top, and is on the verge of spreading out. So the trapping energy is given as 0, though that cost is within this method's error. A large polaron, wider than the cell, isn't ruled out.", "A starting distortion around a single atom was calculated for Se, and for no other element. A lower state may have been missed, since the starting structures covered three of the five sites of Se."]}, "run_times": {"this_property": ["Our DFT code, r²SCAN single point, 2 runs (10 atoms): 6 s (49 k-points) and 10 s (196 k-points) on 4 vCPUs (AMD EPYC 9R45).", "Our DFT code, r²SCAN single point with band energies, 2 runs (10 atoms, 49 k-points): 6 s (bands at 3 k-points) and 13 s (bands at 28 k-points) on 4 vCPUs.", "Our DFT code, r²SCAN DFPT Γ-point phonons, permittivity and Born charges with their ground state (10 atoms, 100 k-points, further k-points of its own for the field's response): 3.6 min on 4 vCPUs (Intel Xeon).", "pydefect, finite-size charge corrections, 9 runs: 2 to 5 s each on 4 vCPUs, summing to 33 s."]}}